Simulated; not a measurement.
{"formula": "CaRh4As12", "space_group": "Im-3", "property": "optical response and colour of a metal", "method": {"name": "r²SCAN", "program": "dft", "known_error": "In our tests on 21 metals, its reflectance near 633 nm missed the measured one by 4 percentage points in the median, but by 19 to 28 in copper, TiN and AuAl₂, and in an earlier test by 38 in VN."}, "notes": ["The spectrum is that of independent particles, without local fields or spin–orbit coupling. The free electrons' damping isn't calculated, but taken as 0.1 eV. The transitions between bands are smeared by 0.1 eV, and their lifetimes, which would smooth peaks and dips, are left out.", "A reflectance is a flat surface's at normal incidence, and the colour is that of its mirror reflection in daylight. They and ε are means over polarisations. The film is free-standing and has that mean ε, and the sunlight is AM1.5G. The sphere is far smaller than the wavelength, and a value for a range is a mean over photon energy.", "The lowest plasmon is taken as the first energy at which ε₁ rises through zero with an ε₂ under 2, or under 5 if that zero is sharp. The strongest peak of energy loss can lie far higher. Over 8 eV ε₁ often grazes zero, so the plasmon can be many eV wide, and another zero could have counted. Its energy hasn't been tested against measurement."], "structure": {"cell": {"a": 8.583}, "sites": [["Ca", "2a", 0, 0, 0], ["Rh", "8c", 0.25, 0.25, 0.25], ["As", "24g", 0, 0.1464, 0.3472]], "relaxed_in": "r²SCAN", "starting_structure": "a calculated one from the Alexandria database"}, "values": {"unscreened_plasma_energy_of_free_electrons_eV": 2.04, "lowest_plasmon_eV": 18.78, "interband_onset_eV": null, "reflectance_percent": {"450 nm": 52, "550 nm": 52, "633 nm": 47, "650 nm": 47}, "permittivity_at_633_nm": {"ε1": 24, "ε2": 13}, "interband_ε2": {"0.5 eV": 40, "0.75 eV": 17, "1 eV": 8.2, "1.25 eV": 4.9, "1.5 eV": 4.5, "2 eV": 13, "3 eV": 26, "5 eV": 12}, "colour_CIELAB": {"L*": 77, "a*": -4, "b*": -1, "C*": 4}, "sunlight_absorbed_by_an_opaque_piece_percent": 54, "daylight_through_a_10_nm_film_percent": 18, "absorption_of_a_small_sphere_in_water_um2_per_um3": {"400 to 700 nm": 5.9, "700 to 1350 nm": 3.3}, "mean_interband_ε2_from_800_to_2500_nm": 12}, "ground_state": {"method": "r²SCAN", "program": "dft", "energy_above_hull_meV_per_atom": 62, "magnetic_order": "none"}, "notes_on_the_results": {"notes": ["The mean ε₁ first rises through zero at 0.87 eV, but with an ε₂ of 12 that is too damped to count as a plasmon. The lowest zero that is sharp, or has little loss, is the plasmon at 18.78 eV.", "Up to 8 eV, the mean ε₂ of the transitions between bands has a local peak of 28 at 3.2 eV. It is already over 1 at 0.3 eV, the lowest energy that is looked at, so no onset is given. A clear window, in which it stays under 1 just above the plasmon, is looked for only where the plasmon lies under 5 eV.", "Between 0.5 and 5 eV, a small sphere of it in water absorbs with its most prominent peak at 0.93 eV, where its cross-section for each volume is 7.5 μm² per μm³ and ε is 2.0 + 10i. By 5 eV that cross-section has risen further, to 45. The sphere's plasmon needs ε₁ near −3.5 and a small ε₂."]}, "run_times": {"this_property": ["r²SCAN single point with independent-particle optics (17 atoms, 6×6×6 k-mesh, 250 bands, k·p interpolation between the k-points): 2.1 min on 4 vCPUs (Intel Xeon)."]}}